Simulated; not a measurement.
{"formula": "C16H20Fe4MoN4O20", "space_group": "I-42m", "property": "band gap", "method": {"name": "HSE06, without phonons or spin–orbit coupling", "program": "dft", "known_error": "In our tests on 44 magnetic insulators of 3d metals, HSE06 missed the measured gap, mostly an edge of absorption, by 0.7 eV on average, and was usually too wide."}, "notes": ["HSE06 can hold up moments and open a false gap in a compound that is really a metal, as many with one d electron or a mixed valence are.", "Coordinates of k are in the reciprocal axes of the conventional cell.", "The remaining notes are on the crystal's structure and ground state.", "r²SCAN+rVV10 can choose the wrong magnetic order, or give one to a crystal that really has none."], "caution": "The crystal's structure or ground state is in some doubt; see the notes after the results.", "structure": {"cell": {"a": 9.733, "c": 13.739}, "sites": [["N", "8i", 0.2513, 0.2513, 0.3395], ["H", "8i", 0.1761, 0.1761, 0.8267], ["H", "16j", 0.0765, 0.3584, 0.8903], ["H", "16j", 0.1211, 0.2783, 0.4631], ["Fe", "8i", 0.1945, 0.1945, 0.1866], ["Mo", "2a", 0, 0, 0], ["C", "16j", 0.0001, 0.2808, 0.6671], ["C", "16j", 0.1314, 0.3117, 0.3876], ["O", "8i", 0.1057, 0.1057, 0.074], ["O", "16j", 0.0075, 0.221, 0.2518], ["O", "16j", 0.1113, 0.3195, 0.6288]], "relaxed_in": "r²SCAN+rVV10", "starting_structure": "a measured one from the Crystallography Open Database"}, "values": {"band_gap_eV": 0.44, "gap_type": "direct", "valence_top_at": "zone-boundary point k = (0.5, 0, 0.5)", "conduction_bottom_at": "zone-boundary point k = (0.5, 0, 0.5)", "least_direct_gap_eV": 0.44}, "ground_state": {"method": "r²SCAN+rVV10", "program": "dft", "energy_above_hull_meV_per_atom": 147, "band_gap_eV": 0.15, "magnetic_order": "antiferromagnetic"}, "notes_on_the_results": {"notes": ["The conduction bands are as low at Γ, to within 0.01 eV.", "HSE06 was started in more than one way, since it can stay in whichever state of an open shell it begins with.", "The run that is given began from a filling of the orbitals that a search in PBEsol+U had found, with a U on the d or f orbitals in its semilocal first stage alone.", "It ends 0.2 meV per atom below the state that HSE06 reaches from r²SCAN+rVV10's moments alone, on the same structure.", "Its orbitals have less symmetry than the structure, which wasn't relaxed in that state.", "A distortion would probably widen the gap, and an edge may lie at only some of the k-points that the structure makes equivalent.", "Another state of the electrons lies only 0.2 meV per atom above this one in HSE06, and has a gap of about 0.3 eV, so the result hangs on a very small difference in energy.", "The remaining notes are on the crystal's structure and ground state.", "In its magnetic order, a distortion strains the crystal by up to 0.3% and shifts atoms by up to 0.09 Å, which is averaged out in the structure that is given."]}, "run_times": {"this_property": ["HSE06 single point with band energies, 2 runs (65 atoms, 16 k-points, spin-polarised): 2.5 min (bands at 5 k-points) and 3.7 min (bands at 7 k-points) on 32 vCPUs (AMD EPYC).", "PBEsol+U single point (65 atoms, 2×2×2 k-mesh, spin-polarised): 2.1 min on 4 vCPUs (AMD EPYC).", "PBEsol+U single point (65 atoms, 2×2×2 k-mesh, spin-polarised): 22 s on 16 vCPUs (AMD EPYC).", "PBEsol+U search for the lowest filling of the orbitals (65 atoms, 2×2×2 k-mesh, spin-polarised, light settings): 3.8 min on 16 vCPUs (AMD EPYC).", "HSE06 single point with band energies, 2 runs (65 atoms, 16 k-points, spin-polarised): 28 min (bands at 3 k-points) and 34 min (bands at 8 k-points) on 32 vCPUs (Intel Xeon).", "Together these used 38 vCPU-hours."]}}